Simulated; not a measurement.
{"formula": "Pb2Cl3F", "space_group": "C2/m", "property": "orbital make-up of the electronic states", "method": {"name": "r²SCAN+rVV10, with Löwdin's projections of the states", "program": "our DFT code", "known_error": "In our tests on 61 crystals, our DFT code and VASP agreed within 0.05 eV on a centre and 1 point on a share nine times in ten, but another choice of orbitals often changes a share by 10 to 60% of itself, and typically moves a centre by 0.1 eV, or by 0.3 for an early metal's d and 0.7 for a metal's p."}, "notes": ["Our DFT code projects the states on free atoms' orbitals, made orthogonal by Löwdin's method, and our own script averages over energy, so counts and shares are approximate.", "A shell's centre is the mean energy of the middle 80% of its filled states, over all its element's atoms, and its marks are the means around their 10% and 90% points. Its count includes its share of the bonds, so a formally empty shell has one too.", "What a shell has below the lowest energy that is counted, as in the 2s bands of N, O and F, is left out, so its count can be short.", "Energies are from the valence-band top, and states are counted down to −12 eV, or −17 for Pb 6s. A shell may have gaps between its marks, so its centre is a mean and needn't be a level. Weight in a distant band can pull a mark far out, and the centre too.", "The shares of the highest filled and the lowest empty state are means over any states that are degenerate with them. Those within 0.3 eV can differ, since a flatter band nearby can outweigh that state.", "The rest of the states lies in shells that aren't named, such as most elements' outer s, or in no orbital, as between the atoms.", "These states are calculated without spin–orbit coupling, which would split Pb 6p.", "The remaining notes are on the crystal's structure and ground state.", "Without spin–orbit coupling, the gap in r²SCAN+rVV10 of a halide of Tl or Pb is typically about 10% too narrow.", "With spin–orbit coupling a gap in r²SCAN+rVV10 is usually too narrow, so it needn't be nearer the real one than the gap without."], "values": {"filled_shells": {"Pb 6s": {"electrons_per_atom": 2.0, "centre_eV": -5.57, "lower_mark_eV": -7.0, "upper_mark_eV": -0.3}, "Pb 6p": {"electrons_per_atom": 0.9, "centre_eV": -2.73, "lower_mark_eV": -3.7, "upper_mark_eV": -1.5}, "Cl 3p": {"electrons_per_atom": 5.4, "centre_eV": -1.63, "lower_mark_eV": -3.4, "upper_mark_eV": -0.4}, "F 2p": {"electrons_per_atom": 5.6, "centre_eV": -3.12, "lower_mark_eV": -4.5, "upper_mark_eV": -1.6}}, "shares_within_0.3_eV_of_the_valence_band_top_percent": {"Cl 3p": 72, "Pb 6s": 21, "F 2p": 5, "Pb 6p": 1, "the rest": 1}, "shares_within_0.3_eV_of_the_conduction_band_bottom_percent": {"Pb 6p": 76, "Cl 3p": 8, "F 2p": 2, "Pb 6s": 2, "the rest": 11}, "shares_of_the_highest_filled_state_percent": {"Cl 3p": 67, "Pb 6s": 24, "F 2p": 7, "Pb 6p": 1, "the rest": 1}, "shares_of_the_lowest_empty_state_percent": {"Pb 6p": 77, "Cl 3p": 6, "F 2p": 3, "Pb 6s": 1, "the rest": 13}}, "structure": {"cell": {"a": 15.805, "b": 4.272, "c": 10.472, "beta": 114.34}, "sites": [["Pb", "4i", 0.1051, 0, 0.4332], ["Pb", "4i", 0.3634, 0, 0.1785], ["Cl", "4i", 0.1559, 0, 1.0093], ["Cl", "4i", 0.2775, 0, 0.3833], ["Cl", "4i", 0.4447, 0, 0.7698], ["F", "4i", 0.0664, 0, 0.6492]], "relaxed_in": "r²SCAN+rVV10", "starting_structure": "a calculated one from the Alexandria database"}, "ground_state": {"method": "r²SCAN+rVV10", "program": "our DFT code", "energy_above_hull_meV_per_atom": 100, "magnetic_order": "none"}, "run_times": {"this_property": ["Our DFT code, r²SCAN+rVV10 single point with density of states (12 atoms, 7×7×7 k-mesh, 14×14×14 k-mesh for the density of states): 2.0 min on 16 vCPUs (Intel Xeon)."]}}